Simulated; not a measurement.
{"formula": "Rb2BaCu2H6", "space_group": "C2/m", "property": "band gap", "method": {"name": "HSE06, without phonons or spin–orbit coupling, but for the values that name the coupling", "program": "dft", "known_error": "In our tests on 80 compounds of Cu or Ag, HSE06 missed the measured gap by 0.35 eV on average, and was usually too narrow."}, "notes": ["Coordinates of k are in the reciprocal axes of the conventional cell."], "values": {"band_gap_eV": 2.06, "gap_type": "indirect", "valence_top_at": "zone-boundary point k = (1, 0, −0.5)", "conduction_bottom_at": "zone-boundary point k = (1, 0, 0)", "least_direct_gap_eV": 2.11, "least_direct_gap_at": "zone-boundary point k = (1, 0, 0)", "band_gap_with_spin_orbit_eV": 2.05}, "structure": {"cell": {"a": 10.249, "b": 5.666, "c": 7.71, "beta": 112.46}, "sites": [["Rb", "4i", 0.19, 0, 0.6502], ["Ba", "2a", 0, 0, 0], ["Cu", "4i", 0.4587, 0, 0.2411], ["H", "4i", 0.2951, 0, 0.1146], ["H", "8j", 0.0462, 0.2599, 0.3031]], "relaxed_in": "r²SCAN", "starting_structure": "a calculated one from the Alexandria database"}, "ground_state": {"method": "r²SCAN", "program": "dft", "energy_above_hull_meV_per_atom": 92, "band_gap_eV": 1.2, "magnetic_order": "none"}, "notes_on_the_results": {"notes": ["The gap with spin–orbit coupling is HSE06's, less the 0.01 eV that the coupling takes from the gap in r²SCAN on this structure."]}, "run_times": {"this_property": ["HSE06 single point with band energies (11 atoms, 75 k-points, bands at 7 k-points): 17 s on 16 vCPUs (Intel Xeon).", "r²SCAN+SOC single point with band energies (11 atoms, 48 k-points, with a search for the band edges over many further k-points): 9 s on 16 vCPUs (Intel Xeon).", "Together these used 6.9 vCPU-minutes.", "Of these, the runs added for a study of the band edges with spin–orbit coupling (methods run: r²SCAN+SOC) used 2.4 vCPU-minutes.", "A calculation may also rest on runs that weren't added for it."]}}